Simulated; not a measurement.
{"material": "amorphous SiO₂/largely crystalline HfO₂ with an oxide layer of 75% Ta and 25% Nb", "family": "dipole layers between amorphous silica and largely crystalline hafnia", "design": {"dopant": "Ta", "codopant": "Nb", "share": 25}, "added_cations_1e14_per_cm2": {"Nb": 1.81, "Ta": 5.44}, "method": "Learned potentials made this structure. NEP89 quenched the two films, and PET-MAD relaxed them, and then, with every mass set to 25 u, melted the middle of the stack at 5000 K, held it at 3200 K for 4.5 ps, cooled it to 1400 K in 9 ps and then to 100 K, and relaxed it. r²SCAN at 500 eV (PAW, Γ point, dipole correction) then relaxed it for up to 12 steps, towards 0.12 eV/Å. Atoms tagged 0 stayed where the potentials put them, and those tagged 2 moved as one body. The undoped stacks' and crystalline oxides' values were calculated beforehand in the DFT code, with the same PAW files. A threshold shift is the vacuum step of a blank, which is the same stack with a layer of HfO₂, less this stack's.", "check_against_measurements": "This method missed its check: for six elements, differences between mean shifts were 0.32 V off, where 0.25 was allowed and predicting no change gives 0.44. That supports a large change's direction, and not its size. The other quantities are unchecked. No measured shift was compared for Nb.", "limits": "There is no silicon channel, gate metal or fixed charge, and the layer was put at the interface by hand. The potentials have no explicit long-range electrostatics. PET-MAD's energies favour large dipoles more than r²SCAN's do, so it probably exaggerates differences between layers. The slab's free faces can set its gap. The melt's height is fixed by an assumed volume for each oxide, which the added thickness mostly repeats.", "note": "This is one small glass. Its step scatters from glass to glass by 0.6 to 1.2 V, depending on the layer, so only the mean of many is a prediction. A state's shares are as the DFT code divides it among the atoms, and another division would give other shares.", "zero_of_the_shifts": "The blank only adds HfO₂ to HfO₂, which should shift nothing, yet its vacuum step lies 0.26 ± 0.05 V from that of the stack with no layer, for an unknown cause. So the zero of these shifts is unsure by about that much, and those from the blank were mostly more negative than the measured ones. This layer's mean shift is negative from the blank and positive from the stack with no layer, so the calculation doesn't show which way it moves a threshold.", "threshold_shift_of_all_cells_V": {"mean": -0.196, "standard_error": 0.076, "cells": 127, "mean_from_the_stack_with_no_layer": 0.067}, "r2SCAN": {"vacuum_step_hafnia_less_silica_eV": -1.05, "slab_gap_eV": 3.738, "highest_filled_state_shares": {"O": 0.96, "Si": 0.0, "Hf": 0.04, "Ta": 0.0, "Nb": 0.0}, "lowest_empty_state_shares": {"O": 0.31, "Si": 0.0, "Hf": 0.02, "Ta": 0.12, "Nb": 0.55}, "threshold_shift_V": 0.254, "largest_force_left_eV_per_angstrom": 0.062, "dopants": {"Nb": {"effective_coordination_number": 4.3, "oxygen_bond_angstrom": 1.895, "share_of_its_oxygens_on_Si": 0.4, "share_of_its_oxygens_on_Hf": 0.2}, "Ta": {"effective_coordination_number": 5.22, "oxygen_bond_angstrom": 1.954, "share_of_its_oxygens_on_Si": 0.23, "share_of_its_oxygens_on_Hf": 0.5}}, "Si_O_Si_bridges": 43, "oxygens_on_one_Si": 10, "O_O_bonds": 0}, "structure_from_the_learned_potentials": {"cell_angstrom": [10.5, 10.5, 30.0], "elements": "O Si O O Si O O O Si O O O Si Si O O Si O O Si Si Si O O O O O O O Si Si O O Si O Si Si O Si O O O O O O O Si O O Si O Si O Si O Si O O O Si O O O Si O O Si Si O O O O O O Hf O O Hf O Hf O Hf O O Hf O O O O O O Hf O O Hf Hf O O Hf O Hf O O O O O O Hf Hf Hf O Hf O Hf Hf O Hf O O O O Hf O O O Hf Hf O O Hf O O O Hf O O Hf O O O Hf O O O O O O O O O Ta O O Ta Ta Nb O O O O O O O Ta O Ta O O O Ta O Nb", "tags": "1110100111100111100000000110110111001101000010001111101001101001000010112221222212112121221121211111221121111122211211221122122112221211122212211111111111111111111111111111", "positions_angstrom": [[0.941, 9.694, 12.199], [10.406, 0.049, 11.334], [5.992, 6.181, 9.243], [5.727, 4.44, 7.512], [4.38, 9.576, 13.111], [9.86, 3.636, 6.112], [4.069, 10.345, 7.851], [7.443, 7.979, 10.628], [7.623, 0.933, 15.884], [6.747, 3.859, 9.875], [4.148, 9.585, 14.738], [3.89, 1.062, 5.508], [5.192, 7.603, 6.296], [6.083, 2.549, 10.506], [0.619, 5.203, 10.388], [3.141, 5.91, 9.44], [1.547, 6.298, 9.586], [2.062, 2.992, 5.861], [9.553, 6.292, 6.27], [6.739, 4.906, 8.67], [4.602, 10.347, 6.306], [10.162, 10.208, 6.738], [0.714, 2.523, 8.049], [4.682, 3.587, 5.424], [3.867, 2.398, 7.767], [5.935, 6.351, 12.071], [2.489, 2.448, 12.514], [0.279, 1.008, 5.941], [8.945, 2.103, 9.658], [8.479, 8.664, 9.589], [3.622, 2.554, 6.147], [1.521, 7.639, 10.553], [4.737, 2.915, 11.335], [6.001, 7.832, 11.332], [6.201, 0.14, 6.473], [4.479, 6.776, 9.14], [1.714, 8.261, 12.077], [9.158, 3.741, 11.557], [4.22, 1.172, 8.793], [3.281, 1.159, 10.121], [7.399, 4.626, 5.536], [4.439, 8.884, 5.598], [8.222, 4.952, 7.983], [5.248, 6.187, 5.502], [5.719, 1.448, 9.365], [1.017, 6.368, 7.978], [5.783, 4.693, 5.92], [9.318, 7.638, 8.606], [0.674, 4.354, 12.99], [10.259, 4.881, 11.74], [4.258, 0.563, 12.51], [3.629, 1.735, 11.617], [0.692, 1.091, 10.348], [8.778, 4.847, 6.437], [5.768, 8.93, 12.518], [7.301, 9.563, 6.976], [8.658, 9.953, 6.197], [6.858, 0.626, 17.343], [3.246, 8.607, 12.449], [10.303, 7.266, 7.362], [7.152, 1.982, 11.567], [10.142, 0.188, 8.292], [4.367, 7.405, 7.667], [8.712, 2.234, 11.291], [7.586, 9.566, 8.579], [0.325, 8.695, 6.708], [10.347, 1.604, 9.06], [0.586, 2.57, 6.433], [9.539, 6.129, 12.49], [6.732, 8.081, 6.573], [9.461, 9.507, 10.543], [4.727, 7.922, 10.29], [8.864, 9.438, 22.561], [5.364, 6.716, 22.76], [1.865, 8.19, 24.146], [8.126, 2.468, 15.925], [3.606, 1.794, 24.57], [0.111, 0.353, 23.04], [5.358, 4.186, 22.564], [0.111, 5.602, 23.047], [5.321, 2.398, 19.045], [5.367, 8.189, 24.151], [3.557, 5.296, 20.905], [3.531, 2.699, 20.722], [7.112, 0.352, 23.047], [10.499, 8.078, 20.563], [7.11, 1.791, 24.575], [6.924, 5.338, 20.868], [0.114, 9.485, 24.513], [1.862, 6.715, 22.758], [8.853, 5.783, 19.401], [8.845, 4.05, 20.442], [1.861, 1.466, 22.754], [7.066, 0.089, 20.84], [8.858, 2.938, 24.151], [1.839, 9.204, 20.456], [3.698, 0.141, 20.887], [3.652, 8.089, 20.71], [7.182, 1.483, 19.262], [2.007, 0.209, 19.051], [1.859, 2.938, 24.148], [7.118, 9.485, 24.524], [9.657, 7.645, 15.119], [0.046, 2.841, 20.217], [3.614, 7.046, 24.57], [0.39, 0.192, 17.023], [5.206, 5.134, 18.942], [5.328, 3.883, 20.504], [0.335, 1.418, 18.607], [3.606, 6.584, 19.243], [0.111, 1.791, 24.571], [3.612, 5.602, 23.045], [8.863, 6.716, 22.759], [1.559, 4.294, 16.995], [1.813, 3.881, 20.471], [8.861, 1.469, 22.758], [0.197, 6.588, 19.117], [0.213, 0.072, 20.934], [3.616, 9.488, 24.522], [0.116, 7.043, 24.575], [0.249, 5.313, 20.907], [8.974, 9.412, 20.422], [5.37, 9.436, 22.565], [5.362, 1.465, 22.761], [3.222, 6.32, 17.074], [8.865, 8.189, 24.148], [7.112, 5.601, 23.049], [9.683, 8.264, 18.011], [2.154, 3.003, 15.448], [3.612, 0.352, 23.044], [7.102, 4.234, 24.525], [1.868, 9.437, 22.561], [10.4, 5.444, 17.326], [5.358, 2.94, 24.15], [2.202, 2.682, 18.608], [5.334, 7.626, 18.924], [5.432, 9.107, 20.37], [8.853, 4.188, 22.567], [7.116, 7.042, 24.576], [1.859, 4.187, 22.564], [6.904, 6.31, 19.021], [0.104, 4.234, 24.521], [3.607, 4.237, 24.522], [1.467, 8.474, 15.957], [9.304, 4.806, 15.055], [2.982, 5.44, 12.4], [1.906, 7.773, 18.956], [8.694, 10.23, 15.68], [3.872, 1.248, 17.052], [7.519, 5.37, 17.244], [8.823, 4.123, 16.759], [9.0, 0.473, 19.058], [4.255, 6.952, 14.536], [2.353, 3.83, 13.834], [3.648, 1.338, 19.272], [4.538, 5.715, 13.198], [1.556, 5.417, 15.117], [7.386, 8.141, 20.106], [8.302, 3.134, 18.614], [5.074, 10.401, 18.836], [1.21, 7.312, 13.263], [7.156, 2.826, 20.815], [9.476, 1.097, 12.172], [10.122, 9.115, 16.425], [0.027, 2.982, 17.246], [10.404, 6.21, 14.232], [4.241, 8.821, 17.031], [1.878, 5.19, 18.91], [4.317, 4.11, 14.132], [3.192, 7.779, 15.923], [6.226, 0.64, 15.072], [5.041, 0.022, 16.543]]}, "structure_after_r2SCAN": {"cell_angstrom": [10.5, 10.5, 30.0], "elements": "O Si O O Si O O O Si O O O Si Si O O Si O O Si Si Si O O O O O O O Si Si O O Si O Si Si O Si O O O O O O O Si O O Si O Si O Si O Si O O O Si O O O Si O O Si Si O O O O O O Hf O O Hf O Hf O Hf O O Hf O O O O O O Hf O O Hf Hf O O Hf O Hf O O O O O O Hf Hf Hf O Hf O Hf Hf O Hf O O O O Hf O O O Hf Hf O O Hf O O O Hf O O Hf O O O Hf O O O O O O O O O Ta O O Ta Ta Nb O O O O O O O Ta O Ta O O O Ta O Nb", "tags": "1110100111100111100000000110110111001101000010001111101001101001000010112221222212112121221121211111221121111122211211221122122112221211122212211111111111111111111111111111", "positions_angstrom": [[0.934, 9.677, 12.18], [10.408, 0.049, 11.328], [5.998, 6.187, 9.224], [5.727, 4.44, 7.512], [4.445, 9.567, 13.027], [9.86, 3.636, 6.112], [4.069, 10.345, 7.851], [7.479, 7.944, 10.601], [7.693, 0.91, 15.718], [6.751, 3.859, 9.87], [4.208, 9.542, 14.65], [3.89, 1.062, 5.508], [5.192, 7.603, 6.296], [6.088, 2.547, 10.491], [0.638, 5.169, 10.313], [3.155, 5.888, 9.423], [1.565, 6.286, 9.56], [2.062, 2.992, 5.861], [9.553, 6.292, 6.27], [6.739, 4.906, 8.67], [4.602, 10.347, 6.306], [10.162, 10.208, 6.738], [0.714, 2.523, 8.049], [4.682, 3.587, 5.424], [3.867, 2.398, 7.767], [6.023, 6.288, 12.002], [2.485, 2.37, 12.467], [0.279, 1.008, 5.941], [8.942, 2.095, 9.654], [8.49, 8.668, 9.579], [3.622, 2.554, 6.147], [1.534, 7.634, 10.507], [4.732, 2.917, 11.298], [6.044, 7.78, 11.304], [6.201, 0.14, 6.473], [4.479, 6.776, 9.14], [1.754, 8.274, 12.017], [9.169, 3.739, 11.543], [4.22, 1.172, 8.793], [3.284, 1.124, 10.112], [7.399, 4.626, 5.536], [4.439, 8.884, 5.598], [8.222, 4.952, 7.983], [5.248, 6.187, 5.502], [5.725, 1.446, 9.353], [1.017, 6.368, 7.978], [5.783, 4.693, 5.92], [9.318, 7.638, 8.606], [0.757, 4.356, 12.883], [10.298, 4.859, 11.674], [4.375, 0.574, 12.466], [3.657, 1.708, 11.593], [0.694, 1.093, 10.344], [8.778, 4.847, 6.437], [5.823, 8.883, 12.483], [7.301, 9.563, 6.976], [8.658, 9.953, 6.197], [6.965, 0.604, 17.191], [3.274, 8.683, 12.34], [10.303, 7.266, 7.362], [7.152, 1.99, 11.561], [10.142, 0.188, 8.292], [4.367, 7.405, 7.667], [8.714, 2.232, 11.286], [7.586, 9.566, 8.579], [0.325, 8.695, 6.708], [10.347, 1.604, 9.06], [0.586, 2.57, 6.433], [9.617, 6.146, 12.395], [6.732, 8.081, 6.573], [9.458, 9.52, 10.533], [4.749, 7.906, 10.291], [9.028, 9.456, 22.344], [5.529, 6.733, 22.543], [2.03, 8.207, 23.929], [8.208, 2.442, 15.763], [3.771, 1.811, 24.353], [0.275, 0.371, 22.823], [5.522, 4.204, 22.347], [0.276, 5.62, 22.83], [5.482, 2.394, 18.868], [5.531, 8.206, 23.934], [3.716, 5.319, 20.682], [3.688, 2.722, 20.535], [7.277, 0.369, 22.83], [10.656, 8.096, 20.376], [7.274, 1.809, 24.358], [7.077, 5.351, 20.651], [0.279, 9.502, 24.296], [2.027, 6.732, 22.541], [9.001, 5.813, 19.216], [9.0, 4.076, 20.245], [2.025, 1.483, 22.537], [7.217, 0.099, 20.626], [9.023, 2.956, 23.934], [2.001, 9.213, 20.243], [3.844, 0.162, 20.685], [3.818, 8.108, 20.48], [7.349, 1.515, 19.083], [2.178, 0.204, 18.828], [2.023, 2.955, 23.93], [7.282, 9.502, 24.306], [9.7, 7.622, 15.0], [0.193, 2.871, 20.015], [3.778, 7.063, 24.353], [0.487, 0.202, 16.833], [5.366, 5.142, 18.727], [5.488, 3.901, 20.296], [0.496, 1.396, 18.446], [3.771, 6.609, 19.014], [0.275, 1.808, 24.354], [3.776, 5.62, 22.828], [9.028, 6.733, 22.542], [1.665, 4.299, 16.844], [1.971, 3.9, 20.273], [9.026, 1.486, 22.541], [0.342, 6.601, 18.935], [0.379, 0.1, 20.684], [3.781, 9.505, 24.305], [0.28, 7.06, 24.357], [0.409, 5.335, 20.701], [9.127, 9.412, 20.195], [5.534, 9.453, 22.348], [5.527, 1.482, 22.544], [3.351, 6.321, 16.88], [9.03, 8.206, 23.931], [7.276, 5.618, 22.831], [9.764, 8.314, 17.882], [2.202, 2.95, 15.354], [3.776, 0.369, 22.827], [7.266, 4.251, 24.308], [2.033, 9.454, 22.344], [10.513, 5.459, 17.136], [5.523, 2.957, 23.933], [2.342, 2.689, 18.439], [5.509, 7.643, 18.697], [5.6, 9.11, 20.162], [9.017, 4.205, 22.35], [7.28, 7.059, 24.359], [2.023, 4.204, 22.347], [7.06, 6.323, 18.804], [0.268, 4.251, 24.304], [3.772, 4.254, 24.305], [1.518, 8.443, 15.812], [9.386, 4.761, 14.87], [3.119, 5.4, 12.378], [2.043, 7.781, 18.761], [8.763, 10.207, 15.506], [4.012, 1.295, 16.893], [7.65, 5.377, 17.035], [8.938, 4.098, 16.586], [9.143, 0.507, 18.861], [4.372, 6.923, 14.402], [2.432, 3.79, 13.754], [3.796, 1.364, 19.09], [4.691, 5.598, 13.171], [1.658, 5.377, 14.985], [7.538, 8.152, 19.918], [8.414, 3.185, 18.434], [5.184, 10.39, 18.636], [1.328, 7.289, 13.2], [7.321, 2.838, 20.64], [9.478, 1.096, 12.165], [10.199, 9.121, 16.267], [0.129, 2.991, 17.108], [10.488, 6.197, 14.13], [4.2, 8.848, 16.945], [2.017, 5.212, 18.714], [4.38, 3.992, 14.096], [3.267, 7.802, 15.751], [6.287, 0.603, 14.934], [5.123, 0.003, 16.439]]}, "run_times": ["melt and quench of 2 cells with the learned potential PET-MAD, 64 runs (172 atoms): 3,466 to 6,627 s each on 4 vCPUs (AMD EPYC, Intel Xeon).", "r²SCAN relaxation, 128 runs (172 atoms): 137 to 808 s each on 16 vCPUs (AMD EPYC, Intel Xeon).", "HSE06 single point, 4 runs (172 atoms): 474 to 618 s each on 16 vCPUs (AMD EPYC)."]}